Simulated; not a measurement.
{"formula": "ScCr6Ge6", "space_group": "Amm2", "property": "surface energy and work function", "of": {"face": "(0 1 1)", "terminations": ["2 Ge, with Sc at 0.09 Å beneath it as cut", "2 Ge, with 2 Cr at 0.77 Å beneath it as cut"]}, "method": {"name": "r²SCAN on a slab", "program": "dft", "known_error": "In our r²SCAN tests on four faces of Fe and Ni, work functions were 0.25 to 1.0 eV too low, and Fe's mean surface energy matched measurement; other magnets' are untested."}, "notes": ["The slab was started in the crystal's magnetic order, and no other was tried at the face.", "The surface stress is rough: in our test on one face of a metal, it went from 0.8 to 1.9 N/m with the mesh and the thickness.", "The moments are sizes, for each element's outermost atoms, however deep those lie. Each is within a sphere whose radius is about 0.4 of its atom's shortest bond, so a change in that bond at the face changes the value by that alone.", "The cut breaks 18.3 Cr–Ge (2.58 to 2.74 Å), 9.2 Cr–Cr (2.60 to 2.79 Å), 6.9 Sc–Ge (2.95 to 3.14 Å) and 4.6 Sc–Cr (3.37 Å) bonds per nm², for the two new faces together.", "The slab's two sides differ, so its energy and stress are their means, and any pair of numbers is in the order of the terminations.", "The slab is bare and stoichiometric. A learned potential (PET-OMat) chose its cut and starting positions, from which r²SCAN relaxed it, with its middle held. A reconstruction may have been missed, and no other thickness was tried.", "The remaining notes are on the crystal's structure and ground state.", "r²SCAN can give a metal moments that are too large, or that the real one lacks, and can choose the wrong order.", "r²SCAN's large moments on Cr made several metals' volumes over 5% too large in our tests."], "caution": "The crystal's structure or ground state is in some doubt; see the notes after the results.", "values": {"mean_surface_energy_J_per_m2": 1.31, "work_function_eV": [4.02, 4.61], "mean_tensile_surface_stress_averaged_over_directions_N_per_m": 0.1, "outer_atoms_move_out_from_slab_middle_A": [{"Ge": 0.0}, {"Ge": -0.03}], "moment_within_spheres_of_topmost_atoms_μB": [{"Cr": 3.32}, {"Cr": 2.91}], "their_moment_within_spheres_in_the_crystal_μB": [{"Cr": 2.6}, {"Cr": 2.6}]}, "structure": {"cell": {"a": 8.241, "b": 9.246, "c": 5.19}, "sites": [["Sc", "2a", 0, 0, 0], ["Cr", "4c", 0.2519, 0, 0.4785], ["Cr", "8f", 0.2491, 0.2433, 0.2612], ["Ge", "4c", 0.3419, 0, 0.9791], ["Ge", "4d", 0, 0.1608, 0.5095], ["Ge", "4e", 0.5, 0.1647, 0.5141]], "relaxed_in": "r²SCAN", "starting_structure": "a calculated one from the Materials Project", "slab": {"atoms": 78, "thickness_A": 13.6, "surface_cell": {"a": 8.24, "b": 10.6, "gamma": 90.0}}}, "ground_state": {"method": "r²SCAN", "program": "dft", "energy_above_hull_meV_per_atom": 0, "magnetic_order": "antiferromagnetic"}, "notes_on_the_results": {"notes": ["The remaining notes are on the crystal's structure and ground state.", "The crystal's relaxation began in space group P6/mmm with 13 atoms in the primitive cell, and didn't keep that symmetry.", "A non-collinear magnetic order, of which none was calculated, is likely to be lower."]}, "run_times": {"this_property": ["The learned potential PET-OMat, first guess at the structure, which DFT may not use (26 atoms): 11 s on 4 vCPUs (Intel Xeon).", "The learned potential PET-OMat, screening and relaxations of candidate slabs, 3 runs (at most 96 atoms): from 68 s (1 face) to 92 s (7 faces) on 16 vCPUs, summing to 3.9 min.", "r²SCAN relaxation in a fixed cell, 4 runs (spin-polarised, cell with vacuum): from 2.6 min (52 atoms, 28 k-points, 7 steps) to 6.7 min (52 atoms, 28 k-points, 15 steps) on 16 vCPUs, summing to 19 min.", "r²SCAN single point, 7 runs (spin-polarised): from 1.7 min (26 atoms, 528 k-points) to 8.8 min (52 atoms, 77 k-points, cell with vacuum) on 16 vCPUs, summing to 27 min.", "Together these used 13 vCPU-hours.", "These runs were for 4 cuts of its faces together."]}}